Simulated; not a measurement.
{"formula": "CaO", "space_group": "Fm-3m", "property": "the electronic and static permittivities, Born charges and optical vibrations at Γ", "method": {"name": "the dielectric response, starting from the crystal as relaxed in HSE06+D3", "program": "our DFT code", "run_in": "HSE06+D3", "as_run": ["Our DFT code calculated the response to a field and the vibrations at Γ by perturbation theory in HSE06+D3, for the relaxed crystal."], "by_quantity": ["birefringence: HSE06+D3, of the electrons alone, at long wavelengths; in size", "refractive index: HSE06+D3, of the electrons alone, at long wavelengths"], "in_general": "Perturbation theory gives the electronic permittivity and, except in most magnets, the Born charges. Where it can't take the ground state's functional, another stands in. Harmonic vibrations give the ions' part. Against measurements, r²SCAN's electronic permittivity was typically 5% off (HSE06's 2%), at worst 31% high or 66% low, and the top frequency 3%. Across 120 crystals, r²SCAN's static permittivity was typically 4% off below 20, and 21% above. Our DFT code gives the electrons' response and force constants. A repeat uses VASP. Our own scripts take slopes where runs give only forces or Berry phases, impose symmetry and sum rules, find the modes, and apply Gonze and Lee's formulas."}, "notes": ["Our DFT code calculated the response to a field and the vibrations at Γ by perturbation theory in HSE06+D3, for the relaxed crystal."], "structure": {"cell": {"a": 4.738}, "sites": [["Ca", "4a", 0, 0, 0], ["O", "4b", 0.5, 0.5, 0.5]], "relaxed_in": "HSE06+D3", "starting_structure": "a measured one from the Crystallography Open Database"}, "values": {"electronic_permittivity": 3.36, "static_permittivity": 12.7, "refractive_index": 1.833, "birefringence": 0, "lowest_optical_vibration_at_Γ_in_cm⁻¹": 305, "highest_vibration_at_Γ_without_the_longitudinal_shift_in_cm⁻¹": 305, "highest_vibration_at_Γ_with_the_longitudinal_shift_in_cm⁻¹": 592}, "notes_on_the_results": {"notes": ["Electronic permittivity ε∞, with the ions held: 3.36. Well below the gap and above the vibrations, the mean gives a refractive index of 1.833.", "Born charges in e, as means over directions: Ca +2.31, O −2.31.", "Static permittivity, with the ions free and the cell held: 12.7. The ions' part comes from the vibration at 305 cm⁻¹, whose kinetic energy is 71% O and 29% Ca.", "Optical vibrations at Γ, without the longitudinal shift, in cm⁻¹: 305* (×3). Those marked * are infrared-active. With the field that a long polar wave brings, the highest frequency in any direction is 592 cm⁻¹."]}, "run_times": {"this_calculation": ["Our DFT code, HSE06+D3 DFPT Γ-point phonons with their ground state (2 atoms, 7×7×7 k-mesh): 11 s on 16 vCPUs (Intel Xeon).", "Our DFT code, HSE06 single point (2 atoms, 5×5×5 k-mesh): 2 s on 16 vCPUs (Intel Xeon).", "Our DFT code, HSE06 DFPT permittivity and Born charges with their ground state (2 atoms, 5×5×5 k-mesh, 6×6×6 k-mesh for the field's response in a reduced basis, 4×4×4 k-mesh for the exact exchange in that response): 13 s on 16 vCPUs (Intel Xeon).", "Together these used 6.9 vCPU-minutes."]}}